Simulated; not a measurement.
{"formula": "ZrAg", "space_group": "P4/nmm", "property": "optical response and colour of a metal", "method": {"name": "r²SCAN", "program": "dft", "known_error": "In our tests on 21 metals, its reflectance near 633 nm missed the measured one by 4 percentage points in the median, but by 19 to 28 in copper, TiN and AuAl₂, and in an earlier test by 38 in VN."}, "notes": ["The spectrum is that of independent particles, without local fields or spin–orbit coupling. The free electrons' damping isn't calculated, but taken as 0.1 eV. The transitions between bands are smeared by 0.1 eV, and their lifetimes, which would smooth peaks and dips, are left out.", "A reflectance is a flat surface's at normal incidence, and the colour is that of its mirror reflection in daylight. They and ε are means over polarisations. The film is free-standing and has that mean ε, and the sunlight is AM1.5G. The sphere is far smaller than the wavelength, and a value for a range is a mean over photon energy.", "r²SCAN puts the filled d bands of Ag too high, so any transitions from them begin too low, in a true metal by some tenths of an eV.", "The lowest plasmon is taken as the first energy at which ε₁ rises through zero with an ε₂ under 2, or under 5 if that zero is sharp. The strongest peak of energy loss can lie far higher. Over 8 eV ε₁ often grazes zero, so the plasmon can be many eV wide, and another zero could have counted. Its energy hasn't been tested against measurement.", "The remaining notes are on the crystal's structure and ground state.", "A crystal with this formula and space group has been made, but this one began from another, predicted structure, and needn't have the same arrangement of atoms."], "caution": "The crystal's structure or ground state is in some doubt; see the notes after the results.", "values": {"unscreened_plasma_energy_of_free_electrons_eV": 4.18, "least_unscreened_plasma_energy_over_polarisations_eV": 3.76, "polarisation_of_plasmon_and_onset": "across c", "lowest_plasmon_eV": 11.31, "interband_onset_eV": null, "reflectance_percent": {"450 nm": 60, "550 nm": 61, "633 nm": 62, "650 nm": 61}, "permittivity_at_633_nm": {"ε1": -4.5, "ε2": 27}, "interband_ε2": {"0.5 eV": 55, "0.75 eV": 37, "1 eV": 33, "1.25 eV": 31, "1.5 eV": 26, "2 eV": 26, "3 eV": 15, "5 eV": 6.7}, "plasmonic_quality_−ε1/ε2_at_633_nm": 0.17, "colour_CIELAB": {"L*": 82, "a*": 1, "b*": 0, "C*": 1}, "sunlight_absorbed_by_an_opaque_piece_percent": 39, "daylight_through_a_10_nm_film_percent": 18, "width_of_hyperbolic_range_eV": 0.0, "absorption_of_a_small_sphere_in_water_um2_per_um3": {"400 to 700 nm": 12, "700 to 1350 nm": 4.5}, "mean_interband_ε2_from_800_to_2500_nm": 35}, "structure": {"origin_choice": 2, "cell": {"a": 3.15, "c": 8.185}, "sites": [["Zr", "2c", 0.25, 0.25, 0.1326], ["Ag", "2c", 0.25, 0.25, 0.6105]], "relaxed_in": "r²SCAN", "starting_structure": "a calculated one from the Alexandria database"}, "ground_state": {"method": "r²SCAN", "program": "dft", "energy_above_hull_meV_per_atom": 44, "magnetic_order": "none"}, "notes_on_the_results": {"notes": ["The free electrons' plasma energy is 4.18 eV (4.4 across c and 3.8 along c). The plasmon is given for light polarised across c, where the crystal conducts best. That polarisation's ε₁ first rises through zero at 0.99 eV, but with an ε₂ of 31 that is too damped to count as a plasmon. The lowest zero that is sharp, or has little loss, is the plasmon at 11.31 eV.", "Up to 8 eV, the mean ε₂ of the transitions between bands has a local peak of 8.9 at 4.5 eV. For light polarised across c, the ε₂ of the transitions between bands is already over 1 at 0.3 eV, the lowest energy that is looked at, so no onset is given. A clear window, in which it stays under 1 just above the plasmon, is looked for only where the plasmon lies under 5 eV.", "At 633 nm, by axis, ε is 3.1 + 26i across c and −20 + 30i along c. Depending on the polarisation, it reflects 56% across c and 73% along c, a contrast of 17 points.", "Between 0.5 and 5 eV, a small sphere of it in water absorbs with its most prominent peak at 3.99 eV, where its cross-section for each volume is 67 μm² per μm³ and ε is −1.4 + 4.7i for the polarisation that absorbs most. The sphere's plasmon needs ε₁ near −3.5 and a small ε₂.", "From 4.19 eV to 4.89 eV, ε₁ is negative for one polarisation and positive for another, and that is the widest of several such stretches. But to count as hyperbolic it has to be larger in size than ε₂ in both, and no such range is 0.05 eV wide. Within that stretch it comes nearest at 4.51 eV, where ε is −3.5 + 10i across c and 2.1 + 6.2i along c.", "The remaining notes are on the crystal's structure and ground state.", "Started from a learned potential's guess instead, DFT relaxes the crystal into another form, with space group P4/nmm and 20.00 Å³ per atom, which is 44 meV per atom lower.", "The crystal lies 44 meV per atom above another structure of this formula, a measured one (COD 1509569) in space group P4/nmm too, with much the same sites but 2% smaller in volume."]}, "run_times": {"this_property": ["r²SCAN single point with independent-particle optics (4 atoms, 726 k-points, 363-point k-mesh for the optics, 66 bands, k·p interpolation between the k-points): 26 s on 4 vCPUs (AMD EPYC)."]}}